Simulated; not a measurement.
{"formula": "BiPoI", "space_group": "P3m1", "property": "Bader charges", "method": {"name": "r²SCAN+rVV10, with Bader's analysis of the density", "program": "our DFT code", "known_error": "In our tests on over 100 crystals, our DFT code's and VASP's mean charges of an element differed by 0.01 e in the median, and by about 0.3 e at most, in perchlorates, where our DFT code's match a calculation with all the electrons."}, "notes": ["A Bader charge is not an oxidation state: in a salt it's usually smaller, and in an alloy it also counts how the atoms share the space.", "Our own script averages the atoms' charges, and gives any maximum of the density on a bond between two like atoms of a non-metal or metalloid to those atoms.", "The values leave out spin–orbit coupling.", "The remaining notes are on the crystal's structure and ground state.", "Nearly all the compounds of Po from which the hull is built are copies of like elements' compounds, so a missing competing phase is likelier than usual.", "Without spin–orbit coupling, the gap in r²SCAN+rVV10 of a compound of Pb, Bi or Po can be far wider than the real one, as it is in PbTe and Bi₂Te₃.", "With spin–orbit coupling a gap in r²SCAN+rVV10 is usually too narrow, so it needn't be nearer the real one than the gap without."], "structure": {"cell": {"a": 4.413, "c": 6.976}, "sites": [["Bi", "1a", 0, 0, 0], ["Po", "1b", "1/3", "2/3", 0.2551], ["I", "1c", "2/3", "1/3", 0.6965]], "relaxed_in": "r²SCAN+rVV10", "starting_structure": "a calculated one, made by putting other elements into a structure from the Materials Project or the Crystallography Open Database, with its cell estimated from like compounds, by learned potentials and a fit to DFT's volumes"}, "values": {"mean_charges_e": {"Bi": 0.74, "Po": -0.25, "I": -0.5}, "mean_basin_volumes_Å3": {"Bi": 28.3, "Po": 43.5, "I": 45.8}}, "ground_state": {"method": "r²SCAN+rVV10", "program": "our DFT code", "energy_above_hull_meV_per_atom": 0, "magnetic_order": "none"}, "run_times": {"this_property": ["Our DFT code, r²SCAN+rVV10 single point with Bader charges (3 atoms, 450 k-points): 18 s on 4 vCPUs (Intel Xeon)."]}}